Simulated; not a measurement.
{"formula": "BaMnB2O5", "space_group": "P2_1/c", "property": "lattice thermal conductivity", "of": {"temperature_K": 300}, "method": {"name": "the phonons' Boltzmann equation with three-phonon, four-phonon and isotope scattering but none by spins, and wave-like tunnelling between branches, on forces from r²SCAN+U", "program": "The DFT code, phono3py 4.13 and FourPhonon 1.3, with our own scripts for the force constants", "known_error": "In our test of r²SCAN near 300 K on 44 crystals that are bonded in three dimensions, it lay typically 13% above single crystals' measured values and 50% above polycrystals', and one in ten was off by a factor of 2. None of those was a metal or a magnet, or held hydrogen."}, "notes": ["The crystal is taken as perfectly ordered, and any mixing of its elements on one kind of site, as in a solid solution, would usually lower the conductivity, and greatly if their masses differ widely.", "The conductivity is a mean over directions, for the perfect lattice as it is at 0 K, whether or not that survives to this temperature.", "The force constants were fitted to the forces in 70 randomly displaced supercells, with Born charges found by perturbation theory with PBEsol+U, on the crystal as relaxed in that, with a U of 3.9 eV on Mn.", "The forces are those of the antiferromagnetic state that was calculated, at 0 K. Heat that the spins carry is left out, and so is their scattering of phonons. That scattering would lower the lattice's part, above all where the spins are disordered. In our test at 300 K, MnF₂, MnO and MnTe, and NiO and Fe₂O₃ with a U, came out at 0.7 to 1.4 times their measured conductivities, but Cr₂O₃ at 3.4 times.", "The strongest bonds set the cubic forces' share, which says little of a loosely held atom.", "The carriers' medians are weighted by the heat that each mode carries, and that of the free path needn't be the product of the other two. These medians follow whichever modes still carry the heat, so more scattering can raise them.", "Branches are counted from the lowest at each wavevector.", "The phonons' mesh has 125 wavevectors, and a listed mode's share of the heat is that of all its equivalent wavevectors together. The modes nearest Γ also stand for the longer waves that the mesh misses, so their shares, and those of the lowest frequencies, depend on the mesh.", "Tunnelling between branches is in the conductivity, and is left out of the shares of the heat and of the medians.", "The heat capacity and the diffusivity too are the vibrations' alone.", "Wavevectors q are in the reciprocal axes of the conventional cell.", "The remaining notes are on the crystal's structure and ground state.", "In our tests on oxides of divalent Mn or Ni, the gap in r²SCAN with a U was mostly too narrow, by up to 1.8 eV.", "r²SCAN+U can choose the wrong magnetic order, or give one to a crystal that really has none."], "values": {"conductivity_W_per_m_K": 2.4, "conductivity_by_axis_W_per_m_K": {"a": 2.6, "b": 2.3, "c": 2.4}, "principal_conductivities_W_per_m_K": [2.1, 2.3, 2.9], "isotopically_pure_conductivity_W_per_m_K": 2.5, "conductivity_in_100_nm_grains_W_per_m_K": 1.8, "conductivity_by_axis_within_one_100_nm_grain_W_per_m_K": {"a": 1.8, "b": 1.8, "c": 1.8}, "frequency_below_which_heat_is_carried_in_100_nm_grains_cm-1": {"50%": 52, "90%": 153}, "percent_of_heat_by_the_lowest_three_branches_in_100_nm_grains": 72, "lattice_thermal_diffusivity_mm2_per_s": 1.2, "isochoric_heat_capacity_MJ_per_m3_K": 2.09, "heat_carriers": {"median_free_path_nm": 30, "median_speed_km_per_s": 2.6, "median_lifetime_ps": 9.4, "percent_of_heat_capacity_that_carries_half_the_heat": 0.58}, "frequency_below_which_heat_is_carried_cm-1": {"50%": 44, "90%": 115}, "percent_of_heat_by_frequency_cm-1": {"0 to 25": 9, "25 to 50": 46, "50 to 75": 27, "75 to 100": 5, "100 to 125": 4, "125 to 150": 1, "150 to 175": 1, "175 to 200": 1, "200 to 225": 1, "over 225": 4}, "percent_of_heat_by_branch": {"1": 33, "2": 27, "3": 19, "4": 3, "5": 2, "6": 1, "7 to 108": 15}, "modes_that_carry_the_most_heat": [{"branch": 3, "at": "q = (1/5, 0, 0)", "equivalent_wavevectors": 2, "frequency_cm-1": 43, "speed_km_per_s": 5.2, "lifetime_ps": 18, "percent_of_heat": 5.3}, {"branch": 1, "at": "q = (1/5, 0, 0)", "equivalent_wavevectors": 2, "frequency_cm-1": 23, "speed_km_per_s": 2.9, "lifetime_ps": 34, "percent_of_heat": 3.2}, {"branch": 2, "at": "q = (0, 1/5, 0)", "equivalent_wavevectors": 2, "frequency_cm-1": 24, "speed_km_per_s": 3.0, "lifetime_ps": 34, "percent_of_heat": 3.1}, {"branch": 2, "at": "q = (1/5, 0, 0)", "equivalent_wavevectors": 2, "frequency_cm-1": 25, "speed_km_per_s": 3.0, "lifetime_ps": 29, "percent_of_heat": 3.0}, {"branch": 1, "at": "q = (0, 0, 1/5)", "equivalent_wavevectors": 2, "frequency_cm-1": 26, "speed_km_per_s": 2.7, "lifetime_ps": 26, "percent_of_heat": 2.9}, {"branch": 3, "at": "q = (0, 1/5, 0)", "equivalent_wavevectors": 2, "frequency_cm-1": 44, "speed_km_per_s": 5.0, "lifetime_ps": 11, "percent_of_heat": 2.9}, {"branch": 2, "at": "q = (0, 0, 1/5)", "equivalent_wavevectors": 2, "frequency_cm-1": 28, "speed_km_per_s": 2.6, "lifetime_ps": 28, "percent_of_heat": 2.9}, {"branch": 1, "at": "q = (1/5, 1/5, 0)", "equivalent_wavevectors": 4, "frequency_cm-1": 31, "speed_km_per_s": 2.7, "lifetime_ps": 20, "percent_of_heat": 2.9}], "heat_capacity_weighted_anharmonic_linewidth_percent_of_frequency": 2.6, "cubic_forces_at_classical_thermal_displacements_percent_of_harmonic": 14, "four_phonon_percent_of_heat_carrying_phonons_scattering": 7, "tunnelling_percent_of_conductivity": 13}, "structure": {"cell": {"a": 8.294, "b": 8.668, "c": 6.524, "beta": 92.74}, "sites": [["Ba", "4e", 0.1493, 0.0804, 0.224], ["Mn", "4e", 0.4681, 0.6882, 0.4702], ["B", "4e", 0.1792, 0.7171, 0.146], ["B", "4e", 0.2955, 0.0509, 0.6985], ["O", "4e", 0.0455, 0.7019, 0.594], ["O", "4e", 0.1737, 0.5538, 0.1233], ["O", "4e", 0.3232, 0.7183, 0.7188], ["O", "4e", 0.3305, 0.1693, 0.5724], ["O", "4e", 0.3608, 0.0299, 0.8906]], "relaxed_in": "r²SCAN+U (U = 1.7 eV on Mn)", "starting_structure": "a calculated one from the Materials Cloud three-dimensional crystals database, as copied in the data set Massive Atomic Diversity"}, "ground_state": {"method": "r²SCAN+U", "program": "dft", "energy_above_hull_meV_per_atom": 0, "magnetic_order": "antiferromagnetic"}, "notes_on_the_results": {"notes": ["The direction of the lowest principal value lies 36° from c.", "The conductivity would be 8% higher without four-phonon scattering, and unchanged in the relaxation-time approximation.", "Our own correction for the longest sound waves, which phono3py's mesh samples poorly, gives 18% of the conductivity.", "The grains' walls are taken to scatter every phonon. The conductivity in grains includes 0.32 W/(m K) of tunnelling, which was calculated again with the walls' scattering added to the modes' widths. The values by axis within one grain include tunnelling.", "Tunnelling isn't calculated again for the mean values without four-phonon scattering and with one isotope of each element, but is held at 0.32 W/(m K).", "By the fitted force constants, the lowest optical mode at Γ is 76 cm⁻¹, with 75% of its kinetic energy on Ba and 17% on O; and the lowest mode of the waves that double the cell, at q = (0, 1/2, 0), is 49 cm⁻¹, with 56% of its kinetic energy on Ba, 23% on O and 15% on Mn. A mode can be low because its atoms are heavy, so these shares needn't show which atom is held most loosely.", "A separate calculation of its harmonic spectrum, by frozen waves, found no imaginary mode at its own wavevectors."]}, "run_times": {"this_property": ["Drawing of randomly displaced supercells: 4 s on 4 vCPUs (AMD EPYC).", "r²SCAN+U single point, 74 runs (spin-polarised): from 13 s (108 atoms, 2 k-points) to 1.8 min (180 atoms, 4 k-points) on 16 vCPUs, summing to 50 min.", "PBEsol+U single point, 2 runs (36 atoms, spin-polarised): 18 s (24 k-points) and 33 s (90 k-points) on 16 vCPUs (AMD EPYC).", "PBEsol+U relaxation (36 atoms, 24 k-points, spin-polarised, 6 steps): 24 s on 16 vCPUs (AMD EPYC).", "PBEsol+U single point with band energies, 2 runs (36 atoms, 90 k-points, spin-polarised): 44 s (bands at 29 k-points) and 91 s (bands at 107 k-points) on 16 vCPUs (AMD EPYC).", "PBEsol+U DFPT permittivity and Born charges with their ground state (36 atoms, 24 k-points, further k-points of its own for the field's response, spin-polarised): 75 s on 16 vCPUs (AMD EPYC).", "phono3py and FourPhonon, phonon Boltzmann transport with three-phonon scattering and randomly sampled four-phonon processes, after a fit of force constants to given forces (36 atoms, 125 three-phonon q-points): 9.5 min on 16 vCPUs (AMD EPYC).", "Together these used 17 vCPU-hours."]}}